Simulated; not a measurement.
{"reaction": "[Ni(H₂O)₆]²⁺ + C₂O₄²⁻ ⇌ [Ni(C₂O₄)(H₂O)₄] + 2 H₂O", "what": "Binding of C₂O₄²⁻, to give Ni(II) with 1 × oxalate, at a net charge of 0", "ligand": {"name": "oxalate", "as_a_neutral_molecule": "C₂H₂O₄", "SMILES_without_its_movable_protons,_and_with_its_donors_numbered": "[O-:1]C(=[O:2])C([O-:3])=[O:4]"}, "about": "An equilibrium in water at 25 °C and infinite dilution, of the sort that decides what wet etches, cleans and polishes dissolve and keep in solution. A complex here has one central atom, and is given in its lowest form found, with whatever number of bound waters that has. Ions and ligands are crossed to fill series, so many of these species would really precipitate, polymerise or react further, or form too slowly to be seen, and none of that is considered.", "series": ["Binding of C₂O₄²⁻, to give M(II) with 1 × oxalate, at a net charge of 0", "Binding of L, with a charge of −2, to give Ni(II) with 1 × L, at a net charge of 0", "Binding of C₂O₄²⁻, to give Ni(II) with n × oxalate, at a net charge of +2 − 2n"], "method": {"solvent": "There are two models of the water, both inside a continuum. The fuller one gives each solute 12 explicit outer waters, beyond any that are bound to its centre. The other has no outer waters. The continuum has no hydrogen bonds, and hydrates small or highly charged ions too weakly, so without outer waters a reaction that neutralises charge is often too favourable by many powers of ten.", "structures": "The learned potential OrbMol-v2, with a cheap continuum and corrections from DFT, searched the number of bound waters, the donors, the protons' places, the shape and the conformation. The lowest forms were then relaxed in B3LYP-D4 by PySCF, in C-PCM water with SMD's radii, with def2-SVP on H to F, def2-TZVP on heavier atoms (less the main groups' f functions), and diffuse functions on N, chalcogens and halogens. They were ranked by their free energy in ωB97M-V, the main method, less 8 kJ/mol for each bound water, which is our estimate of its gain from outer waters. The lowest was given outer waters, as were any close second and any likely form with one or two more bound waters, which may last only among outer ones. The lowest of those was then taken, by that method and the potential's vibrations, or by DFT's own where those were in doubt. It's used in every method. The model with no outer waters uses the form from which that cluster was begun, which needn't be its own lowest. Except under its clusters, a species is described below as it is with no outer waters.", "outer_waters": "The learned potential searched about 250 arrangements of the outer waters on that form, and B3LYP-D4 relaxed the whole of the likeliest cluster in which the solute keeps its protons and ligands. Its vibrations are from one-sided differences of DFT's forces, less the potential's estimate of their anharmonic error. A solute X has the chemical potential of X(H₂O)₁₂, less that of (H₂O)₁₂ at a twelfth of the liquid's concentration. One minimum so stands for the liquid's many arrangements. Bound waters may come off as it relaxes, which leaves more than 12 outer ones, and those further ones are subtracted at water's own chemical potential. The solute's conformation isn't searched again among the waters, so it may keep an inner hydrogen bond that they would really open. A free ligand, or an ion with only water's ligands, usually has the mean of two or three independent searches. Any CCSD(T) value with outer waters is ωB97M-V's, plus what CCSD(T) changes in the reaction without them, in which each proton is for this counted as H₃O⁺ less H₂O. There is none if a species has another form among the waters.", "free_energies": "All methods share the terms for nuclear motion: a rigid rotor with B3LYP-D4's unscaled harmonic vibrations, from differences of its forces, with Grimme's free-rotor entropy for modes under about 100 cm⁻¹. Small imaginary wavenumbers, which waters' nearly free turns often give, count as real. The terms include the spin's multiplicity and the symmetry number, which for a complex and its clusters is that of its donors on the nearest ideal polyhedron, halved if it's chiral and its ligand isn't. A linear complex has the whole molecule's, if that is larger. Other forms, conformers and orbital degeneracy aren't counted. Solutes are at 1 mol/L, and water is the pure liquid.", "energies": "Final energies are single points by PySCF, in the def2-TZVPD basis with density fitting, in SMD's continuum of water at 25 °C, with SMD18's radii for Br and I and at least 2 Å for each metal. Elements past Kr have def2's scalar-relativistic core potentials, and there is no other relativity, no spin–orbit coupling and no counterpoise correction. The second continuum is C-PCM, with 1.2 times the van der Waals radii (1.32 Å for H, and at least 2.4 Å for metals) and no surface tensions. The values in a vacuum are on the same structures. There most ions with two or more negative charges don't bind their last electrons, which only the basis holds in. Open shells are unrestricted. Several fillings of the centre's open shell were tried where its levels lie close. ", "water": "With outer waters, a water molecule's chemical potential is the step from (H₂O)₁₂ to (H₂O)₁₃, by the means of about 16 searches of each. Without them, it's that of one molecule in the continuum, at 55.34 mol/L.", "properties": "Charges, spins and Wiberg's bond orders are of ωB97M-V's orbitals in SMD, in intrinsic atomic orbitals that are built on the free atoms' Hartree–Fock orbitals. The frontier levels are that calculation's too, where the lowest empty one is often a diffuse state, and the dipole is about the centre of mass.", "tests": "Of 464 species that were searched again with twice the starts, 13 came out over 14 kJ/mol lower with outer waters, which is 2.5 powers of ten in a constant, and 13 as much higher. The largest fall was 25 kJ/mol. Of 925 searches of outer waters on ions that had several, 1 ended over 25 kJ/mol above their middle one, or the lower of two. Such a stray is left out, but wouldn't be noticed in a complex with a ligand, which nearly always has only one. In 189 reactions with no outer waters, ωB97M-V/def2-QZVPPD was 2.9 kJ/mol from the main method on average (4.2% of their free energies' mean size). In 189 reactions with no outer waters, ωB97M-V by Psi4 was 0.9 kJ/mol from the main method on average (1.3% of their free energies' mean size).", "runs": "The runs below include those on rival forms, whose warnings needn't apply to the forms that are used."}, "results": [{"model": "with 12 outer waters", "equation": "[Ni(H₂O)₆]²⁺ + C₂O₄²⁻ ⇌ [Ni(C₂O₄)(H₂O)₄] + 2 H₂O", "known_error": "Against 553 binding constants that were measured, or follow from measured constants, ωB97M-V's values with 12 outer waters were 2.5 powers of ten off on average (50% of their mean size), with a mean error of +1.8. The other methods' average misses were: PBE0-D3(BJ) 3.3, r²SCAN-D4 2.9, CCSD(T) 2.5 (on 131). Between like-charged cases that differ only in the ion or the ligand, the 2741 changes were off by 67% of their measured mean size, and 92% of the 1754 of a power of ten or more had the right sign. Within one oxidation state, the 2708 changes were off by 67% of their measured mean size, and 92% of the 1736 of a power of ten or more had the right sign. The check of ωB97M-V, whose marks were 2 powers of ten, 50% and 85%, was missed. For the 172 with a ligand that we class, like this one, as binding by two donors, the mean error was +2.3, with a standard deviation of 1.8. For the 77 with this case's charges, the mean error was +2.1, with a standard deviation of 2.1. For the 43 with this ion, the mean error was +3.4, with a standard deviation of 2.5. For the 9 with this ligand, the mean error was +1.9, with a standard deviation of 1.5.", "scatter": "Independent searches of one solute's outer waters scatter by about 6 kJ/mol, which here is a standard deviation of about 1.3 in the value.", "log₁₀ K of binding": {"ωB97M-V": 9.4, "PBE0-D3(BJ)": 9.4, "r²SCAN-D4": 9.8}, "agreement": "The 3 methods agree in sign, and span 0.4, or 4% of ωB97M-V's value. They share the structures and the model of the water, whose errors aren't in that spread."}, {"model": "with no outer waters", "equation": "[Ni(H₂O)₆]²⁺ + C₂O₄²⁻ ⇌ [Ni(C₂O₄)(H₂O)₄] + 2 H₂O", "known_error": "Against 553 binding constants that were measured, or follow from measured constants, ωB97M-V's values with no outer waters were 9.3 powers of ten off on average (185% of their mean size), with a mean error of +9.3. The other methods' average misses were: PBE0-D3(BJ) 10.0, r²SCAN-D4 10.1, LC-ωPBE-D3(BJ) 10.4, CCSD(T) 9.1 (on 188). Between like-charged cases that differ only in the ion or the ligand, the 2741 changes were off by 121% of their measured mean size, and 93% of the 1754 of a power of ten or more had the right sign. Within one oxidation state, the 2708 changes were off by 120% of their measured mean size, and 93% of the 1736 of a power of ten or more had the right sign. The check of ωB97M-V, whose marks were 2 powers of ten, 50% and 85%, was missed. For the 172 with a ligand that we class, like this one, as binding by two donors, the mean error was +9.8, with a standard deviation of 4.6. For the 77 with this case's charges, the mean error was +10.2, with a standard deviation of 3.4. For the 43 with this ion, the mean error was +9.3, with a standard deviation of 5.4. For the 9 with this ligand, the mean error was +8.8, with a standard deviation of 1.9.", "log₁₀ K of binding": {"ωB97M-V": 15.4, "PBE0-D3(BJ)": 15.1, "r²SCAN-D4": 15.9, "LC-ωPBE-D3(BJ)": 15.8}, "agreement": "The 4 methods agree in sign, and span 0.8, or 5% of ωB97M-V's value. They share the structures and the model of the water, whose errors aren't in that spread.", "in_another_continuum": {"ωB97M-V in C-PCM": 21.5}}], "free_energy's_parts_kJ_per_mol": {"ωB97M-V energy in a vacuum": -1557.8, "ωB97M-V SMD solvation": 1487.4, "B3LYP-D4 nuclear motion, with spin and symmetry": -17.2, "total with no outer waters": -87.6, "ωB97M-V change to the model with outer waters": 33.7, "total with 12 outer waters": -53.9}, "species": [{"species": "[Ni(H₂O)₆]²⁺", "spin": "triplet", "spins_tried": ["triplet"], "ωB97M-V_⟨S²⟩": 2.003, "coordination_number": 6, "shape": "octahedral", "bonds_to_the_centre": [{"donor": "H₂O", "B3LYP-D4_lengths_Å": [2.083, 2.084, 2.085, 2.086, 2.086, 2.088], "ωB97M-V_bond_orders": [0.17, 0.17, 0.17, 0.17, 0.17, 0.16]}], "ωB97M-V_charges_e": {"Ni": 1.42, "H₂O, on average": 0.1}, "ωB97M-V_spin_on_the_centre": 1.78, "most_positive_proton": {"on": "O", "ωB97M-V_charge_e": 0.436, "B3LYP-D4_bond_length_Å": 0.972}, "ωB97M-V_levels_eV": {"highest filled": -11.33, "lowest empty": 0.349}, "ωB97M-V_dipole_D": 3.65, "ωB97M-V_SMD_solvation_energy_kJ_per_mol": -916.6, "B3LYP-D4_zero_point_energy_kJ_per_mol": 390.5, "B3LYP-D4_symmetric_stretch_of_the_bonds_to_the_centre_cm⁻¹": 361, "symmetry_number": 24, "searched": {"relaxations by the learned potential": 264, "constitutions ranked by DFT": 7, "forms that DFT began to relax": 5}, "its_clusters_with_outer_waters": [{"hydrogen_bonds_given_to_the_outer_waters": 12, "hydrogen_bonds_taken_from_them": 6, "ωB97M-V_charge_on_them_e": 0.51, "B3LYP-D4_bonds_to_the_centre_Å": {"H₂O": [2.1, 2.103, 2.104, 2.112, 2.113, 2.114]}, "ωB97M-V_chemical_potential_less_that_with_no_outer_waters_kJ_per_mol": -19.2}, {"hydrogen_bonds_given_to_the_outer_waters": 12, "hydrogen_bonds_taken_from_them": 5, "ωB97M-V_charge_on_them_e": 0.55, "B3LYP-D4_bonds_to_the_centre_Å": {"H₂O": [2.098, 2.099, 2.101, 2.102, 2.119, 2.124]}, "ωB97M-V_chemical_potential_less_that_with_no_outer_waters_kJ_per_mol": -19.9}, {"hydrogen_bonds_given_to_the_outer_waters": 12, "hydrogen_bonds_taken_from_them": 5, "ωB97M-V_charge_on_them_e": 0.56, "B3LYP-D4_bonds_to_the_centre_Å": {"H₂O": [2.079, 2.094, 2.108, 2.108, 2.121, 2.14]}, "ωB97M-V_chemical_potential_less_that_with_no_outer_waters_kJ_per_mol": -19.3}]}, {"species": "C₂O₄²⁻", "spin": "singlet", "ωB97M-V_most_negative_donor's_charge_e": -0.78, "ωB97M-V_levels_eV": {"highest filled": -8.676, "lowest empty": 1.176}, "ωB97M-V_dipole_D": 0.0, "ωB97M-V_SMD_solvation_energy_kJ_per_mol": -932.7, "B3LYP-D4_zero_point_energy_kJ_per_mol": 61.3, "symmetry_number": 4, "searched": {"relaxations by the learned potential": 176, "constitutions ranked by DFT": 1, "forms that DFT began to relax": 2}, "its_clusters_with_outer_waters": [{"hydrogen_bonds_given_to_the_outer_waters": 0, "hydrogen_bonds_taken_from_them": 8, "ωB97M-V_charge_on_them_e": -0.58, "ωB97M-V_chemical_potential_less_that_with_no_outer_waters_kJ_per_mol": -24.8}, {"hydrogen_bonds_given_to_the_outer_waters": 0, "hydrogen_bonds_taken_from_them": 8, "ωB97M-V_charge_on_them_e": -0.53, "ωB97M-V_chemical_potential_less_that_with_no_outer_waters_kJ_per_mol": -19.6}, {"hydrogen_bonds_given_to_the_outer_waters": 0, "hydrogen_bonds_taken_from_them": 8, "ωB97M-V_charge_on_them_e": -0.59, "ωB97M-V_chemical_potential_less_that_with_no_outer_waters_kJ_per_mol": -25.5}]}, {"species": "[Ni(C₂O₄)(H₂O)₄]", "spin": "triplet", "spins_tried": ["triplet"], "ωB97M-V_⟨S²⟩": 2.003, "coordination_number": 6, "shape": "octahedral", "opposite_each_other": ["H₂O and H₂O", "H₂O and carboxyl O of C₂O₄", "H₂O and carboxyl O of C₂O₄"], "bonds_to_the_centre": [{"donor": "carboxyl O of C₂O₄", "B3LYP-D4_lengths_Å": [2.03, 2.032], "ωB97M-V_bond_orders": [0.2, 0.2]}, {"donor": "H₂O", "B3LYP-D4_lengths_Å": [2.102, 2.104, 2.115, 2.115], "ωB97M-V_bond_orders": [0.15, 0.15, 0.15, 0.15]}], "ωB97M-V_charges_e": {"Ni": 1.39, "C₂O₄": -1.74, "H₂O, on average": 0.09}, "ωB97M-V_spin_on_the_centre": 1.77, "most_positive_proton": {"on": "O", "ωB97M-V_charge_e": 0.434, "B3LYP-D4_bond_length_Å": 0.971}, "ωB97M-V_levels_eV": {"highest filled": -9.578, "lowest empty": 0.57}, "ωB97M-V_dipole_D": 22.74, "ωB97M-V_SMD_solvation_energy_kJ_per_mol": -300.3, "B3LYP-D4_zero_point_energy_kJ_per_mol": 327.1, "symmetry_number": 2, "searched": {"relaxations by the learned potential": 660, "constitutions ranked by DFT": 77, "forms that DFT began to relax": 9}, "other_forms": [{"form": "[Ni(C₂O₄)(H₂O)₃]", "spin": "triplet", "shape": "square pyramidal", "donors": {"carboxyl O of C₂O₄": 2, "H₂O": 3}, "free_energy_above_it_with_no_outer_waters_kJ_per_mol": {"ωB97M-V": 25.4, "PBE0-D3(BJ)": 19.7, "r²SCAN-D4": 27.9, "LC-ωPBE-D3(BJ)": 19.1}}], "B3LYP-D4_harmonic_wavenumbers_cm⁻¹": "62i 36 51 54 72 87 117 130 140 143 151 164 165 200 237 254 287 322 327 344 351 450 452 461 474 490 516 570 574 582 591 594 777 858 897 1331 1438 1576 1577 1580 1586 1657 1660 3746 3750 3751 3752 3820 3823 3824 3825", "B3LYP-D4_atoms_Å": "Ni 0.000 0.000 0.000; O -0.617 0.621 -1.834; C -0.331 -0.192 -2.776; O -0.600 -0.031 -3.974; C 0.429 -1.495 -2.330; O 0.671 -1.584 -1.079; O 0.741 -2.334 -3.185; O -0.771 1.688 0.986; O -1.860 -0.946 0.341; O 1.868 0.975 -0.180; O 0.666 -0.727 1.859; H -0.140 2.130 1.578; H -1.071 2.380 0.374; H -1.870 -1.857 0.004; H -2.101 -1.019 1.279; H 2.418 0.563 -0.867; H 1.785 1.905 -0.448; H 0.400 -1.646 2.025; H 1.633 -0.723 1.940", "its_clusters_with_outer_waters": [{"hydrogen_bonds_given_to_the_outer_waters": 7, "hydrogen_bonds_taken_from_them": 8, "ωB97M-V_charge_on_them_e": 0.11, "B3LYP-D4_bonds_to_the_centre_Å": {"carboxyl O of C₂O₄": [2.037, 2.06], "H₂O": [2.102, 2.103, 2.105, 2.122]}, "ωB97M-V_chemical_potential_less_that_with_no_outer_waters_kJ_per_mol": -27.1}], "the_first_cluster's_B3LYP-D4_atoms_Å": "Ni 0.000 0.000 0.000; O -0.785 0.843 -1.681; C -0.956 0.048 -2.655; O -1.388 0.379 -3.774; C -0.541 -1.433 -2.381; O 0.033 -1.626 -1.265; O -0.779 -2.309 -3.231; O -0.274 1.786 1.075; O -1.892 -0.689 0.613; O 1.962 0.629 -0.505; O 0.866 -1.009 1.630; H 0.602 2.089 1.419; H -0.609 2.498 0.467; H -1.871 -1.678 0.728; H -2.121 -0.294 1.489; H 2.550 -0.105 -0.827; H 1.915 1.294 -1.231; H 1.321 -1.806 1.248; H 1.567 -0.481 2.043; O 1.371 2.419 -2.474; H 1.498 3.378 -2.423; H 0.434 2.253 -2.241; O 1.466 0.743 -4.714; H 0.509 0.584 -4.786; H 1.531 1.392 -3.978; O -1.359 -4.535 -1.654; H -0.601 -5.138 -1.606; H -1.075 -3.820 -2.271; O 1.845 -3.091 0.174; H 2.587 -2.638 -0.284; H 1.092 -2.880 -0.419; O 3.461 -1.432 -1.395; H 4.423 -1.327 -1.454; H 3.139 -1.552 -2.329; O -1.296 3.702 -0.566; H -1.482 3.482 -1.510; H -0.765 4.512 -0.596; O -1.814 -3.378 0.820; H -1.061 -3.627 1.378; H -1.623 -3.788 -0.060; O 2.340 2.084 1.798; H 2.810 2.919 1.649; H 2.453 1.569 0.965; O 2.452 -1.695 -3.888; H 2.096 -0.816 -4.177; H 1.673 -2.272 -3.844; O -2.197 0.884 2.834; H -1.799 0.541 3.648; H -1.466 1.350 2.366; O -3.879 -0.229 -1.284; H -3.181 -0.377 -0.606; H -4.678 -0.616 -0.899; O -1.964 3.147 -3.248; H -1.484 3.693 -3.888; H -1.753 2.219 -3.496"}], "run_times": ["a search by a learned potential (OrbMol-v2, with a cheap continuum), with single points by B3LYP-D4 in C-PCM water in PySCF, 3 runs (3 to 19 atoms): 18 to 114 s each on 8 vCPUs (AMD EPYC, Intel Xeon).", "relaxation of the likeliest forms by B3LYP-D4 in C-PCM water, in PySCF (19 atoms): 481 s on 8 vCPUs (AMD EPYC).", "a search by a learned potential (OrbMol-v2, with a cheap continuum), with single points and forces by B3LYP-D4 in C-PCM water in PySCF (19 atoms): 189 s on 8 vCPUs (AMD EPYC).", "relaxation of the likeliest forms by B3LYP-D4 in C-PCM water, in PySCF, 2 runs (3 to 6 atoms): 17 to 27 s each on 4 vCPUs (AMD EPYC).", "vibrations by B3LYP-D4 in C-PCM water, in PySCF, 2 runs (3 to 6 atoms): 5 to 36 s each on 4 vCPUs (AMD EPYC).", "def2-TZVPD single points in PySCF, in four functionals in SMD water, and in ωB97M-V also in C-PCM and a vacuum, 10 runs (3 to 22 atoms): 11 to 1,648 s each on 4 vCPUs (AMD EPYC).", "vibrations by B3LYP-D4 in C-PCM water, in PySCF, 3 runs (16 to 19 atoms): 258 to 566 s each on 16 vCPUs (AMD EPYC).", "a search of outer waters by a learned potential (OrbMol-v2, with a cheap continuum), 7 runs (42 to 55 atoms): 415 to 1,250 s each on 32 vCPUs (AMD EPYC, Intel Xeon).", "relaxation with outer waters by B3LYP-D4 in C-PCM water, in PySCF, 6 runs (42 to 55 atoms): 591 to 2,362 s each on 16 vCPUs (AMD EPYC, Intel Xeon).", "vibrations with outer waters by B3LYP-D4 in C-PCM water, in PySCF, 16 runs (42 to 55 atoms): 1,340 to 2,245 s each on 32 vCPUs (AMD EPYC, Intel Xeon).", "def2-TZVPD single points in PySCF, in three functionals in SMD water, 6 runs (42 to 55 atoms): 539 to 1,486 s each on 16 vCPUs (AMD EPYC, Intel Xeon).", "a search by a learned potential (OrbMol-v2, with a cheap continuum), with single points by B3LYP-D4 in C-PCM water in PySCF (22 atoms): 475 s on 16 vCPUs (AMD EPYC).", "relaxation of the likeliest forms by B3LYP-D4 in C-PCM water, in PySCF (22 atoms): 1,535 s on 16 vCPUs (AMD EPYC).", "a search by a learned potential (OrbMol-v2, with a cheap continuum), with single points and forces by B3LYP-D4 in C-PCM water in PySCF, 2 runs (22 atoms): 633 to 828 s each on 16 vCPUs (AMD EPYC).", "relaxation with outer waters by B3LYP-D4 in C-PCM water, in PySCF (55 atoms): 1,601 s on 32 vCPUs (AMD EPYC).", "def2-TZVPD single points in PySCF, in three functionals in SMD water (55 atoms): 1,312 s on 32 vCPUs (AMD EPYC)."]}